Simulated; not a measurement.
{"formula": "BaMnSb2", "space_group": "I4/mmm", "property": "surface energy and work function", "of": {"face": "(0 0 1)", "terminations": ["2 Sb, with Ba at 2.77 Å beneath it as cut", "Ba, with Sb at 1.73 Å beneath it as cut"]}, "method": {"name": "r²SCAN+rVV10 on a slab", "program": "dft", "known_error": "In our r²SCAN tests on four faces of Fe and Ni, work functions were 0.25 to 1.0 eV too low, and Fe's mean surface energy matched measurement; other magnets' are untested."}, "notes": ["The slab was started in the crystal's magnetic order, and no other was tried at the face.", "The surface stress is rough: in our test on one face of a metal, it went from 0.8 to 1.9 N/m with the mesh and the thickness.", "The moments are sizes, for each element's outermost atoms, however deep those lie. Each is within a sphere whose radius is about 0.4 of its atom's shortest bond, so a change in that bond at the face changes the value by that alone.", "The cut breaks 20.2 Ba–Sb (3.56 Å) bonds per nm², for the two new faces together.", "The slab's two sides differ, so its energy and stress are their means, and any pair of numbers is in the order of the terminations.", "The slab is bare and stoichiometric. A learned potential (PET-OMat) chose its cut and starting positions, from which r²SCAN+rVV10 relaxed it, with its middle held. A reconstruction may have been missed, and no other thickness was tried.", "The values leave out spin–orbit coupling.", "The remaining notes are on the crystal's structure and ground state.", "A real form can lie above another if it is made at high pressure or temperature. DFT can also misrank two forms, as r²SCAN puts rutile above anatase, and hcp Co above bcc.", "r²SCAN+rVV10 can give a metal moments that are too large, or that the real one lacks, and can choose the wrong order."], "caution": "The crystal's structure or ground state is in some doubt; see the notes after the results.", "values": {"mean_surface_energy_J_per_m2": 1.13, "work_function_eV": [5.32, 2.76], "mean_tensile_surface_stress_averaged_over_directions_N_per_m": 0.9, "outer_atoms_move_out_from_slab_middle_A": [{"Sb": 0.13}, {"Ba": -0.35}], "moment_within_spheres_of_topmost_atoms_μB": [{"Mn": 4.16}, {"Mn": 4.08}], "their_moment_within_spheres_in_the_crystal_μB": [{"Mn": 4.16}, {"Mn": 4.16}]}, "structure": {"cell": {"a": 4.45, "c": 24.532}, "sites": [["Ba", "4e", 0, 0, 0.1131], ["Mn", "4d", 0, 0.5, 0.25], ["Sb", "4c", 0, 0.5, 0], ["Sb", "4e", 0, 0, 0.3163]], "relaxed_in": "r²SCAN+rVV10", "starting_structure": "a calculated one from the Materials Project", "slab": {"atoms": 16, "thickness_A": 24.5, "surface_cell": {"a": 4.45, "b": 4.45, "gamma": 90.0}}}, "ground_state": {"method": "r²SCAN+rVV10", "program": "dft", "energy_above_hull_meV_per_atom": 10, "magnetic_order": "antiferromagnetic"}, "notes_on_the_results": {"notes": ["Another cut of this face gives 0.95 J/m².", "The remaining notes are on the crystal's structure and ground state.", "The crystal lies 10 meV per atom above another structure of this formula, one from our own calculations in space group Imm2.", "The ground state's bands, in r²SCAN+rVV10, touch or overlap only slightly, and that functional can close a real gap."]}, "run_times": {"this_property": ["The learned potential PET-OMat, first guess at the structure, which DFT may not use (16 atoms): 10 s on 4 vCPUs (Intel Xeon).", "The learned potential PET-OMat, screening and relaxations of candidate slabs, 3 runs (at most 96 atoms): from 45 s (1 face) to 5.2 min (12 faces) on 16 vCPUs (AMD EPYC), summing to 8.1 min.", "r²SCAN+rVV10 relaxation in a fixed cell, 5 runs (spin-polarised, cell with vacuum): from 80 s (16 atoms, 81 k-points, 5 steps) to 7.5 min (48 atoms, 18 k-points, 6 steps) on 16 vCPUs, summing to 26 min.", "r²SCAN+rVV10 relaxation in a fixed cell (64 atoms, 18 k-points, spin-polarised, cell with vacuum, 7 steps): 5.0 min on 32 vCPUs (AMD EPYC).", "r²SCAN+rVV10 single point, 10 runs (spin-polarised): from 27 s (16 atoms, 507 k-points) to 27 min (64 atoms, 26 k-points, cell with vacuum) on 16 vCPUs, summing to 54 min.", "Together these used 26 vCPU-hours.", "These runs were for 6 cuts of its faces together."]}}